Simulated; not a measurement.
{"formula": "AuAlTe2", "space_group": "Pccm", "property": "band gap under pressure", "method": {"name": "r²SCAN+rVV10, from cells of slightly less and more volume with the shape and atoms relaxed, at 0 K", "program": "dft", "known_error": "In our tests of r²SCAN on nine mostly stiff crystals without moments, the gap's dE/d ln V was on average 1.0 eV from the measured one and its dE/dP 7 meV per GPa, though a soft crystal's error per GPa can be many times that."}, "notes": ["Its molecules, chains or layers are only weakly bound to one another, so the modulus, and any slope per GPa, is rough.", "The slopes leave out spin–orbit coupling, which can change them.", "The remaining notes are on the crystal's structure and ground state.", "Without spin–orbit coupling, a narrow gap in r²SCAN+rVV10 of a compound of Sb, Te, Hg or Tl can be too wide as well as too narrow.", "With spin–orbit coupling a gap in r²SCAN+rVV10 is usually too narrow, so it needn't be nearer the real one than the gap without."], "structure": {"cell": {"a": 5.292, "b": 7.152, "c": 6.552}, "sites": [["Au", "2a", 0, 0, 0], ["Al", "2g", 0, 0.5, 0.25], ["Te", "4q", 0.2814, 0.2955, 0]], "relaxed_in": "r²SCAN+rVV10", "starting_structure": "a calculated one from the Alexandria database"}, "values": {"gap_slope_with_pressure_meV_per_GPa": -296, "gap_slope_with_log_volume_eV": 4.63, "least_direct_gap_slope_with_log_volume_eV": 3.68, "hydrostatic_bulk_modulus_GPa": 15.6}, "ground_state": {"method": "r²SCAN+rVV10", "program": "dft", "energy_above_hull_meV_per_atom": 32, "band_gap_eV": 1.15, "band_gap_with_spin_orbit_eV": 1.03, "magnetic_order": "none"}, "notes_on_the_results": {"notes": ["With 2% less and more volume (steps of 0.02 in ln V), and the shape and atoms relaxed, the pressure changes by +0.34 and −0.29 GPa, which is a bulk modulus of 15.6 GPa. Each 1% of volume changes a by 0.98%, b by −0.06% and c by 0.08%.", "The r²SCAN+rVV10 gap changes by −94 meV when squeezed and by +92 meV when stretched, so dE/d ln V is 4.63 eV and dE/dP is −295.7 meV per GPa.", "The least direct gap changes by −77 meV when squeezed and by +70 meV when stretched, so its dE/d ln V is 3.68 eV and its dE/dP is −235.0 meV per GPa.", "The remaining notes are on the crystal's structure and ground state.", "Another structure of this formula, one from OQMD in space group Ibam, lies 24 meV per atom below the crystal."]}, "run_times": {"this_property": ["r²SCAN+rVV10 relaxation in a fixed cell, 6 runs (8 atoms, 160 k-points): from 4 s (1 step) to 15 s (3 steps) on 16 vCPUs, summing to 56 s.", "r²SCAN+rVV10 single point with band energies, 3 runs (8 atoms, 48 k-points, bands at 48 k-points): 20 s each on 4 vCPUs (Intel Xeon), summing to 60 s.", "Together these used 19 vCPU-minutes."]}}